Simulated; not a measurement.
{"formula": "AgCuCl6", "space_group": "P-1", "property": "Bader charges", "method": {"name": "r²SCAN+rVV10, with Bader's analysis of the density", "program": "our DFT code", "known_error": "In our tests on over 100 crystals, our DFT code's and VASP's mean charges of an element differed by 0.01 e in the median, and by about 0.3 e at most, in perchlorates, where our DFT code's match a calculation with all the electrons."}, "notes": ["Sites are numbered by element in the order of the structure's list, and are given only where an element's atoms differ by 0.05 e or more.", "A Bader charge is not an oxidation state: in a salt it's usually smaller, and in an alloy it also counts how the atoms share the space.", "Our own script averages the atoms' charges, and gives any maximum of the density on a bond between two like atoms of a non-metal or metalloid to those atoms.", "The remaining notes are on the crystal's structure and ground state.", "r²SCAN binds monovalent Cu in halides too weakly against divalent Cu and the metal, by 0.3 to 0.5 eV for each Cu atom in our tests against measurement. So it makes the real CuCl, CuBr and CuI unstable, and halides with less Cu too stable.", "Without a U, the gap in r²SCAN+rVV10 of a compound with moments on an open d shell can be several times too narrow.", "r²SCAN+rVV10 can choose the wrong magnetic order, or give one to a crystal that really has none."], "values": {"mean_charges_e": {"Ag": 0.81, "Cu": 0.99, "Cl": -0.3}, "charges_of_unlike_sites_e": {"Cl1": -0.45, "Cl2": -0.45, "Cl3": 0.0}, "mean_basin_volumes_Å3": {"Ag": 18.6, "Cu": 11.4, "Cl": 28.6}}, "structure": {"cell": {"a": 5.947, "b": 6.76, "c": 6.318, "alpha": 108.47, "beta": 113.03, "gamma": 101.07}, "sites": [["Ag", "1a", 0, 0, 0], ["Cu", "1c", 0, 0.5, 0], ["Cl", "2i", 0.0874, 0.2176, 0.7816], ["Cl", "2i", 0.2051, 0.7326, 0.8848], ["Cl", "2i", 0.4766, 0.3741, 0.549]], "relaxed_in": "r²SCAN+rVV10", "starting_structure": "a calculated one from the Alexandria database"}, "ground_state": {"method": "r²SCAN+rVV10", "program": "our DFT code", "energy_above_hull_meV_per_atom": 55, "magnetic_order": "antiferromagnetic"}, "notes_on_the_results": {"notes": ["The basins leave out 3% of the cell, where the density is under 0.001 electrons per bohr³."]}, "run_times": {"this_property": ["Our DFT code, r²SCAN+rVV10 single point with Bader charges (16 atoms, 120 k-points, spin-polarised): 89 s on 16 vCPUs (Intel Xeon)."]}}